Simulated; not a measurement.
{"formula": "Zr3Fe4Ge2Si2", "space_group": "Immm", "property": "electric field gradients and quadrupole couplings", "method": {"name": "r²SCAN", "program": "dft", "known_error": "In our tests on 74 crystals, none a known magnet or with a U, 83 quadrupole couplings lay typically 10% from the measured ones, but small ones can be far off, and in four salts with nearly degenerate d orbitals Fe's Mössbauer splittings were mostly 1.6 to 3 times too large."}, "notes": ["The gradients are for atoms at rest. Vzz is the tensor's principal value of largest size. A coupling is the size of eQVzz/h, for the isotope's tabulated quadrupole moment Q (Stone, IAEA, INDC(NDS)-0833, 2021). A site's number counts its element's sites in the structure's order.", "At Zr1, Zr2, Fe and Si, a coarser mesh of k-points may change the gradient by up to a quarter, or by 0.04 × 10²¹ V/m² where it is small.", "The gradients are those of the magnetic state, whose order, uneven filling of the orbitals or slight distortion can give a site a gradient or an asymmetry that the structure's symmetry forbids. Where it makes a site's atoms differ, the largest is given. An NQR line leaves out the hyperfine field of that order, which would split it.", "The remaining notes are on the crystal's structure and ground state.", "r²SCAN puts the magnetic metals Cr, Fe and Co too low in energy beside many of their compounds, so one that has been made can seem unstable, most of all where that element is among its competing phases.", "r²SCAN can give a metal moments that are too large, or that the real one lacks, and can choose the wrong order."], "caution": "The crystal's structure or ground state is in some doubt; see the notes after the results.", "structure": {"cell": {"a": 3.906, "b": 6.569, "c": 12.991}, "sites": [["Zr", "2a", 0, 0, 0], ["Zr", "4j", 0.5, 0, 0.3726], ["Fe", "8l", 0, 0.3136, 0.3218], ["Ge", "4h", 0, 0.1996, 0.5], ["Si", "4i", 0, 0, 0.2203]], "relaxed_in": "r²SCAN", "starting_structure": "a calculated one from the Open Quantum Materials Database"}, "values": {"sites": {"Zr1": {"Vzz_1e21_V_per_m2": -2.42, "asymmetry": 0.78, "isotope": "91Zr", "quadrupole_coupling_size_MHz": 10.3, "highest_NQR_line_MHz": 2.82}, "Zr2": {"Vzz_1e21_V_per_m2": -4.31, "asymmetry": 0.25, "isotope": "91Zr", "quadrupole_coupling_size_MHz": 18.3, "highest_NQR_line_MHz": 5.44}, "Fe": {"Vzz_1e21_V_per_m2": -4.37, "asymmetry": 0.18}, "Ge": {"Vzz_1e21_V_per_m2": 7.91, "asymmetry": 0.34, "Vzz_axis": "along b (towards a neighbouring Ge)", "isotope": "73Ge", "quadrupole_coupling_size_MHz": 37.5, "highest_NQR_line_MHz": 6.19}, "Si": {"Vzz_1e21_V_per_m2": -2.56, "asymmetry": 0.02}}}, "ground_state": {"method": "r²SCAN", "program": "dft", "energy_above_hull_meV_per_atom": 10, "magnetic_order": "antiferromagnetic"}, "notes_on_the_results": {"notes": ["By Löwdin's projections, Ge's p orbital along the axis of Vzz holds 0.97 electrons, and the two across it 1.14 each on average. These counts move charge from anions to cations, so they compare only between sites with like neighbours, and to about 0.03 electron. In our tests an imbalance of under 0.2 electron followed the gradient poorly.", "The remaining notes are on the crystal's structure and ground state.", "In its magnetic order, a distortion shifts atoms by up to 0.04 Å, which is averaged out in the structure that is given."]}, "run_times": {"this_property": ["r²SCAN single point with electric field gradients, 2 runs (22 atoms, spin-polarised): 2.0 min (256 k-points) and 4.6 min (576 k-points) on 16 vCPUs (AMD EPYC).", "r²SCAN single point (22 atoms, 256 k-points, spin-polarised): 3.2 min on 16 vCPUs (AMD EPYC).", "Together these used 2.6 vCPU-hours."]}}